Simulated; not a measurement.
{"formula": "MgHg2Te3", "space_group": "Cmc2_1", "property": "dielectric response", "method": {"name": "r²SCAN perturbation theory for the field, and r²SCAN+rVV10 finite displacements for the vibrations, at 0 K", "program": "dft", "known_error": "In our tests against measurements, in r²SCAN, electronic permittivities of main-group and closed-shell compounds were typically 4% too high (65 crystals), and static ones under 20 were 4% off (85, mostly measured at room temperature)."}, "notes": ["In our tests on crystals that have gaps under 1.5 eV and no Pb or Bi, the electronic permittivity was up to 40% off.", "The indices and the reflectance, at normal incidence, hold well below the gap and above the vibrations, and the polarisability is by Clausius and Mossotti's relation. A single permittivity is a mean over directions, and the single index and the reflectance follow from the mean electronic permittivity. The principal indices are listed lowest first, and the birefringence is their spread.", "Tensors have x along a and y in the plane of a and b, and a Born tensor is that of the atom at its site's listed position, with a row for each direction of the field. An element's sites are numbered in the structure's order.", "The listed frequencies are harmonic, at Γ and transverse, with each degenerate set given once. Stability away from Γ wasn't calculated.", "The static permittivity is for a cell that keeps its shape, so it leaves out any part from a piezoelectric strain.", "The values leave out spin–orbit coupling.", "The remaining notes are on the crystal's structure and ground state.", "Without spin–orbit coupling, a narrow gap in r²SCAN+rVV10 of a compound of Sb, Te, Hg or Tl can be too wide as well as too narrow.", "With spin–orbit coupling a gap in r²SCAN+rVV10 is usually too narrow, so it needn't be nearer the real one than the gap without."], "caution": "Some of these results are doubtful; see the notes after them.", "values": {"static_permittivity": 14.3, "electronic_permittivity": 8.76, "ionic_permittivity": 5.51, "refractive_index": 2.96, "principal_refractive_indices": [2.942, 2.959, 2.979], "birefringence": 0.037, "reflectance_below_the_gap": 0.245, "electronic_polarisability_Å3_per_formula_unit": 35.4, "static_permittivity_tensor": [[14.3, 0, 0], [0, 13.5, 0], [0, 0, 15.0]], "electronic_permittivity_tensor": [[8.66, 0, 0], [0, 8.76, 0], [0, 0, 8.88]], "born_charges_e": [{"site": "Mg", "mean": 1.93, "tensor": [[1.92, 0, 0], [0, 1.94, 0.28], [0, -0.32, 1.92]]}, {"site": "Hg", "mean": 2.66, "tensor": [[2.6, 0.25, 0.22], [-0.25, 2.59, 0.1], [-0.26, -0.15, 2.79]]}, {"site": "Te1", "mean": -2.43, "tensor": [[-2.42, 0, 0], [0, -2.42, -0.18], [0, -0.03, -2.46]]}, {"site": "Te2", "mean": -2.4, "tensor": [[-2.35, -0.09, -0.07], [0.05, -2.35, -0.04], [0.04, -0.01, -2.52]]}], "infrared_active_frequencies_cm-1": [17, 25, 33, 34, 36, 46, 48, 87, 93, 98, 108, 117, 117, 119, 120, 128, 129, 137, 137, 137, 243, 245, 249, 250, 255], "permittivity_that_each_adds": [0.01, 0.05, 0.21, 0.63, 0.17, 0.19, 0.66, 0.28, 0.45, 0.21, 0.2, 0.3, 0.0, 0.28, 0.69, 0.18, 0.15, 0.02, 0.04, 0.0, 0.0, 0.27, 0.24, 0.26, 0.02], "other_optical_frequencies_cm-1": [19, 27, 41, 96, 118, 127, 134, 245], "highest_polar_longitudinal_frequency_cm-1": 262}, "structure": {"cell": {"a": 13.738, "b": 7.936, "c": 7.547}, "sites": [["Mg", "4a", 0, 0.1654, 0], ["Hg", "8b", 0.167, 0.3314, 0.4991], ["Te", "4a", 0, 0.1616, 0.3684], ["Te", "8b", 0.1642, 0.3326, 0.8743]], "relaxed_in": "r²SCAN+rVV10", "starting_structure": "a calculated one from the Open Quantum Materials Database"}, "ground_state": {"method": "r²SCAN+rVV10", "program": "dft", "energy_above_hull_meV_per_atom": 18, "magnetic_order": "none"}, "notes_on_the_results": {"notes": ["The least direct gap is only 0.75 eV in r²SCAN+rVV10, whose gaps are usually too narrow, so the electronic permittivity and the figures that grow with it may be too large. In our tests r²SCAN's ε∞ was 7% above measurement in GaAs, but 29% in Cu₂O, whose band edge has d states.", "Of the 5.51 that the ions add to the mean permittivity, 0.69 comes from the vibration at 120 cm⁻¹ (kinetic energy 76% Te and 23% Hg), 0.66 from that at 48 cm⁻¹ (67% Te, 19% Hg and 14% Mg) and 0.63 from that at 34 cm⁻¹ (65% Hg and 30% Te). The lowest vibration that adds 0.1 or more is at 33 cm⁻¹ (67% Hg and 29% Te), and adds 0.21. The polar vibrations' mean frequency, weighted by what each adds and taken over inverse squares, is 60 cm⁻¹. That leaves out those under 33 cm⁻¹, which together add only 0.06.", "The lowest optical vibration's kinetic energy is 72% Hg and 28% Te, and the highest one's 92% Mg.", "The lowest frequency is too near zero to tell whether the crystal would distort, since for such a vibration a real one under 20 cm⁻¹ can't be told from an imaginary one."]}, "run_times": {"this_property": ["r²SCAN+rVV10 finite-difference Γ-point phonons with their ground state (12 atoms, 90 k-points): 7.8 min on 16 vCPUs (Intel Xeon).", "r²SCAN DFPT permittivity and Born charges with their ground state (12 atoms, 90 k-points, further k-points of its own for the field's response): 1.9 min on 16 vCPUs (AMD EPYC).", "Together these used 2.6 vCPU-hours."]}}